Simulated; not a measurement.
{"formula": "Cu2GaAl3", "space_group": "P-4m2", "property": "surface energy and work function", "of": {"face": "(1 0 1)", "terminations": ["GaAl, with 2 Cu at 0.83 Å beneath it as cut", "2 Al, with 2 Cu at 0.83 Å beneath it as cut"]}, "method": {"name": "r²SCAN on a slab", "program": "dft", "known_error": "In our r²SCAN tests, work functions were 0.2 eV too low on average and up to 0.7 (37 faces of 16 crystals), and five elements' mean surface energies within 21% of measurement; compounds' are untested."}, "notes": ["The surface stress is rough: in our test on one face of a metal, it went from 0.8 to 1.9 N/m with the mesh and the thickness.", "The cut breaks 10.6 Al–Al (2.86 to 2.87 Å), 10.6 Cu–Al (2.48 to 2.49 Å), 10.6 Ga–Al (2.86 to 2.87 Å) and 3.5 Cu–Ga (2.49 Å) bonds per nm², for the two new faces together.", "The slab's two sides differ, so its energy and stress are their means, and any pair of numbers is in the order of the terminations.", "The slab is bare and stoichiometric. A learned potential (PET-OMat) chose its cut and starting positions, from which r²SCAN relaxed it, with its middle held. A reconstruction may have been missed, and no other thickness was tried."], "values": {"mean_surface_energy_J_per_m2": 1.33, "work_function_eV": [4.51, 4.42], "mean_tensile_surface_stress_averaged_over_directions_N_per_m": 0.3, "outer_atoms_move_out_from_slab_middle_A": [{"Ga": -0.12, "Al": -0.1}, {"Al": -0.12}]}, "structure": {"cell": {"a": 4.05, "c": 5.732}, "sites": [["Cu", "2g", 0, 0.5, 0.2515], ["Ga", "1a", 0, 0, 0], ["Al", "1b", 0.5, 0.5, 0], ["Al", "1c", 0.5, 0.5, 0.5], ["Al", "1d", 0, 0, 0.5]], "relaxed_in": "r²SCAN", "starting_structure": "a calculated one from the Open Quantum Materials Database", "slab": {"atoms": 30, "thickness_A": 16.5, "surface_cell": {"a": 4.05, "b": 7.02, "gamma": 90.0}}}, "ground_state": {"method": "r²SCAN", "program": "dft", "energy_above_hull_meV_per_atom": 3, "magnetic_order": "none"}, "run_times": {"this_property": ["The learned potential PET-OMat, first guess at the structure, which DFT may not use (6 atoms): 8 s on 4 vCPUs (AMD EPYC).", "The learned potential PET-OMat, screening and relaxations of candidate slabs, 3 runs (at most 112 atoms): from 41 s (1 face) to 3.8 min (12 faces) on 16 vCPUs (AMD EPYC), summing to 5.2 min.", "r²SCAN relaxation in a fixed cell, 5 runs (cell with vacuum, 4 steps): from 11 s (18 atoms, 81 k-points) to 45 s (48 atoms, 36 k-points) on 16 vCPUs (AMD EPYC), summing to 2.3 min.", "r²SCAN single point, 7 runs: from 15 s (12 atoms, 1,200 k-points) to 79 s (48 atoms, 70 k-points, cell with vacuum) on 16 vCPUs (Intel Xeon), summing to 5.8 min.", "r²SCAN single point, 3 runs (6 atoms): from 46 s (2,352 k-points) to 89 s (2,240 k-points) on 4 vCPUs (Intel Xeon), summing to 3.3 min.", "Together these used 3.8 vCPU-hours.", "These runs were for 5 cuts of its faces together."]}}